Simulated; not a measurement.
{"material": "amorphous Sc₀.₈Zn₀.₂O₁.₄ on GaN", "family": "amorphous insulators on GaN and silicon carbide", "design": {"channel": "GaN", "host": "Sc", "guest": "Zn", "share": 0.2, "nitrogen": 0}, "what": "one cell of amorphous Sc₀.₈Zn₀.₂O₁.₄", "formula": "Sc36Zn9O63", "method": "Quenched from the melt with the learned potential PET-MAD, which also gave the vibrations, and relaxed with its cell in r²SCAN (our DFT code). The gap with vibrations is from one snapshot, so its difference from the gap at rest is noisy. A gap is at Γ. It passes over one filled level for every 20 anions, and up to as many empty ones that are spread over fewer than ten atoms. The optical permittivity is from r²SCAN in VASP.", "check_against_measurements": {"summary": "Barriers for holes were compared with 18 photoemission values from three groups, mostly of simple oxides on GaN. A change of insulator within one group's values was 0.63 eV off, against 1.03 eV for predicting no change, but among the metal oxides alone it was hardly better than predicting no change. Barriers for electrons failed the same check (1.6 eV off, no better than no change), and oxynitrides, the interface's own dipole and the other properties are unchecked.", "properties": {"barrier for holes": {"bar": "missed, with an error in a change of 0.63 eV, where 0.5 was allowed and predicting no change gives 1.03", "least_change_taken_as_resolved": "0.65 eV"}}, "failed": {"barrier for electrons": "an error in a change of 1.63 eV, against a bar of 0.50 and 1.60 for predicting no change"}}, "known_limit": "Against 12 measured cases on GaN and SiC, ten of this method's conduction edges were within about 0.8 eV, as often high as low. MgO's was about 3 eV too low, and that of an oxide of Al and Ti 1.5 eV too high. So a change in the barrier for electrons between insulators was no better than predicting none.", "caveats": ["By our own rule, a cell is partly crystallised if its cations' strongest Bragg peak is over half a perfect crystal's. Glassy ones have 0.15 to 0.4 of it, and some lie between.", "The hybrid's gaps of these glasses can miss those of real films by about 2 eV either way. Silica's is 9.9 eV against a measured 8.9 (Afanas'ev and Stesmans, 2000), and MgO's barriers on GaN are 2.3 eV for holes and 0.1 for electrons, against a measured 1.2 and 2.8 (Supardan and colleagues, 2019)."], "quench_ps": 14.1, "partly_crystallised": false, "gap_ev": {"r2scan": 3.762, "hse06": 4.913, "dielectric_dependent_pbe0": 5.598, "dielectric_dependent_pbe0_with_vibrations": 5.355}, "cations": {"Sc": {"anions_around": 5.639, "median_bond_angstrom": 2.096}, "Zn": {"anions_around": 4.333, "median_bond_angstrom": 2.03}}, "largest_force_left_ev_angstrom": 0.014, "structure_from_learned_potential": {"lattice_angstrom": [[11.105, 0.0, 0.0], [0.0, 11.105, 0.0], [0.0, 0.0, 11.105]], "sites_fractional": [["Sc", 0.5733, 0.0314, 0.4302], ["Sc", 0.8346, 0.0679, 0.5583], ["Sc", 0.7342, 0.7731, 0.0248], ["O", 0.488, 0.3073, 0.0205], ["Sc", 0.416, 0.1627, 0.622], ["O", 0.936, 0.1247, 0.4043], ["Sc", 0.66, 0.2725, 0.7078], ["Zn", 0.7249, 0.5446, 0.565], ["O", 0.5174, 0.8301, 0.7943], ["O", 0.446, 0.6525, 0.6247], ["O", 0.0995, 0.5878, 0.883], ["Sc", 0.5929, 0.6688, 0.7857], ["O", 0.1131, 0.4979, 0.491], ["O", 0.1708, 0.2807, 0.3609], ["O", 0.3658, 0.8232, 0.1339], ["O", 0.3945, 0.7102, 0.3835], ["Zn", 0.8842, 0.3712, 0.7037], ["O", 0.8267, 0.9297, 0.2006], ["Sc", 0.3067, 0.3275, 0.0981], ["Sc", 0.1007, 0.4392, 0.3052], ["Sc", 0.3324, 0.1731, 0.3265], ["Sc", 0.0802, 0.12, 0.3015], ["O", 0.6125, 0.9196, 0.0315], ["O", 0.6121, 0.0994, 0.2539], ["Sc", 0.7384, 0.0542, 0.9663], ["O", 0.684, 0.6206, 0.4004], ["O", 0.117, 0.0953, 0.7748], ["Sc", 0.6026, 0.2844, 0.1632], ["Sc", 0.5132, 0.5036, 0.0021], ["O", 0.9282, 0.4862, 0.3024], ["O", 0.9059, 0.435, 0.0292], ["O", 0.3755, 0.0149, 0.9849], ["O", 0.9985, 0.8045, 0.7737], ["O", 0.6653, 0.3673, 0.3124], ["O", 0.9332, 0.7383, 0.3881], ["Sc", 0.0738, 0.7623, 0.2808], ["O", 0.3986, 0.9988, 0.3089], ["Sc", 0.5287, 0.9417, 0.1953], ["O", 0.0613, 0.71, 0.0928], ["Sc", 0.2533, 0.9871, 0.8329], ["Sc", 0.7755, 0.8027, 0.3212], ["O", 0.1017, 0.936, 0.2259], ["O", 0.7431, 0.3885, 0.8107], ["O", 0.8908, 0.1353, 0.9018], ["O", 0.8587, 0.9055, 0.9619], ["Sc", 0.9125, 0.253, 0.0315], ["Sc", 0.8059, 0.091, 0.2687], ["O", 0.748, 0.985, 0.4253], ["O", 0.594, 0.845, 0.3252], ["O", 0.1716, 0.7914, 0.4372], ["O", 0.1873, 0.6759, 0.6428], ["Sc", 0.2464, 0.9795, 0.1138], ["Zn", 0.2229, 0.3594, 0.5177], ["O", 0.2407, 0.9254, 0.6376], ["O", 0.8202, 0.2293, 0.629], ["O", 0.9826, 0.976, 0.6111], ["O", 0.3692, 0.4579, 0.4825], ["O", 0.4664, 0.286, 0.7356], ["O", 0.1918, 0.6066, 0.2874], ["O", 0.1398, 0.4008, 0.1294], ["Zn", 0.0851, 0.818, 0.6052], ["Sc", 0.0518, 0.5317, 0.0437], ["O", 0.7497, 0.1922, 0.0913], ["O", 0.4078, 0.0529, 0.7593], ["Sc", 0.4472, 0.179, 0.8986], ["Sc", 0.3488, 0.6588, 0.2119], ["Sc", 0.953, 0.9897, 0.8089], ["O", 0.7622, 0.6674, 0.8753], ["O", 0.2768, 0.2517, 0.9304], ["O", 0.5053, 0.519, 0.8246], ["O", 0.6213, 0.1224, 0.8484], ["O", 0.7763, 0.9537, 0.7303], ["O", 0.602, 0.4153, 0.5802], ["Sc", 0.4299, 0.4666, 0.6711], ["Sc", 0.2572, 0.6211, 0.4784], ["Sc", 0.134, 0.0679, 0.5902], ["Zn", 0.7729, 0.4964, 0.939], ["O", 0.035, 0.3681, 0.7801], ["O", 0.9667, 0.1395, 0.1607], ["O", 0.241, 0.217, 0.6145], ["Zn", 0.9733, 0.9576, 0.0938], ["O", 0.463, 0.1993, 0.4519], ["O", 0.5537, 0.6874, 0.9917], ["O", 0.2413, 0.1497, 0.1701], ["O", 0.2818, 0.804, 0.8684], ["O", 0.1221, 0.9488, 0.9735], ["Sc", 0.7537, 0.5208, 0.2516], ["Sc", 0.1839, 0.28, 0.7831], ["Sc", 0.5929, 0.9787, 0.7237], ["Sc", 0.5499, 0.7334, 0.484], ["O", 0.2519, 0.4395, 0.7076], ["O", 0.6093, 0.1085, 0.5991], ["O", 0.6897, 0.7102, 0.6324], ["O", 0.2108, 0.0545, 0.4264], ["O", 0.4262, 0.3113, 0.2491], ["O", 0.3676, 0.5184, 0.1038], ["Sc", 0.105, 0.7641, 0.92], ["Sc", 0.4487, 0.8336, 0.9622], ["O", 0.6645, 0.4615, 0.0922], ["O", 0.4834, 0.9066, 0.5368], ["Sc", 0.5186, 0.3706, 0.4151], ["Zn", 0.8269, 0.7701, 0.7343], ["Sc", 0.3145, 0.9021, 0.4466], ["Sc", 0.0926, 0.5314, 0.7095], ["Zn", 0.3343, 0.7624, 0.7052], ["Zn", 0.9465, 0.5772, 0.4581], ["O", 0.8974, 0.535, 0.6199], ["O", 0.7713, 0.6886, 0.1749]]}, "structure_after_r2scan": {"lattice_angstrom": [[11.122, 0.033, 0.001], [0.033, 10.968, 0.027], [0.001, 0.027, 11.213]], "sites_fractional": [["Sc", 0.5736, 0.0311, 0.4288], ["Sc", 0.8351, 0.0686, 0.5543], ["Sc", 0.7347, 0.7724, 0.026], ["O", 0.4872, 0.3054, 0.021], ["Sc", 0.4174, 0.1608, 0.6213], ["O", 0.935, 0.1262, 0.4014], ["Sc", 0.6605, 0.2716, 0.7066], ["Zn", 0.7253, 0.5439, 0.5656], ["O", 0.5187, 0.8285, 0.7954], ["O", 0.4373, 0.6527, 0.618], ["O", 0.1031, 0.5885, 0.8843], ["Sc", 0.5968, 0.6662, 0.7904], ["O", 0.1125, 0.4999, 0.4881], ["O", 0.1713, 0.281, 0.3616], ["O", 0.368, 0.8252, 0.1335], ["O", 0.394, 0.7116, 0.3827], ["Zn", 0.8834, 0.3714, 0.7091], ["O", 0.8322, 0.9271, 0.2017], ["Sc", 0.3064, 0.3251, 0.0977], ["Sc", 0.1013, 0.441, 0.3047], ["Sc", 0.332, 0.1744, 0.328], ["Sc", 0.0806, 0.1198, 0.3011], ["O", 0.612, 0.92, 0.0344], ["O", 0.6127, 0.0984, 0.2528], ["Sc", 0.7368, 0.0553, 0.9665], ["O", 0.6848, 0.6182, 0.4023], ["O", 0.115, 0.0952, 0.7726], ["Sc", 0.6014, 0.2834, 0.1641], ["Sc", 0.511, 0.5024, 0.0018], ["O", 0.9283, 0.4866, 0.3034], ["O", 0.9054, 0.4358, 0.0323], ["O", 0.3748, 0.0163, 0.9818], ["O", 0.9989, 0.8046, 0.7752], ["O", 0.6655, 0.3652, 0.3118], ["O", 0.9327, 0.7377, 0.3898], ["Sc", 0.0727, 0.7636, 0.2828], ["O", 0.401, 0.9988, 0.3121], ["Sc", 0.5284, 0.9396, 0.1979], ["O", 0.0611, 0.7108, 0.093], ["Sc", 0.2537, 0.9886, 0.832], ["Sc", 0.7755, 0.8023, 0.3226], ["O", 0.1056, 0.9366, 0.2252], ["O", 0.7388, 0.3922, 0.8097], ["O", 0.8879, 0.1375, 0.9006], ["O", 0.8582, 0.9063, 0.9617], ["Sc", 0.9124, 0.2523, 0.0315], ["Sc", 0.8069, 0.0909, 0.2668], ["O", 0.7493, 0.9851, 0.4226], ["O", 0.5943, 0.8447, 0.3291], ["O", 0.1709, 0.7926, 0.4371], ["O", 0.1846, 0.6771, 0.6421], ["Sc", 0.2467, 0.9806, 0.111], ["Zn", 0.2207, 0.3594, 0.5183], ["O", 0.243, 0.9259, 0.6365], ["O", 0.8226, 0.2298, 0.6313], ["O", 0.9832, 0.9757, 0.6085], ["O", 0.3684, 0.4556, 0.481], ["O", 0.4666, 0.2857, 0.7344], ["O", 0.1917, 0.6089, 0.2875], ["O", 0.1413, 0.4022, 0.1309], ["Zn", 0.083, 0.8187, 0.6043], ["Sc", 0.0525, 0.5321, 0.0428], ["O", 0.7504, 0.1916, 0.0916], ["O", 0.4088, 0.0519, 0.7588], ["Sc", 0.4478, 0.18, 0.8955], ["Sc", 0.3468, 0.6598, 0.2131], ["Sc", 0.9499, 0.9919, 0.8066], ["O", 0.7654, 0.6668, 0.8767], ["O", 0.2767, 0.2527, 0.9284], ["O", 0.4975, 0.5215, 0.8245], ["O", 0.6218, 0.1207, 0.8453], ["O", 0.778, 0.9517, 0.7276], ["O", 0.6004, 0.4148, 0.5798], ["Sc", 0.4278, 0.4665, 0.6704], ["Sc", 0.2581, 0.6208, 0.4802], ["Sc", 0.1355, 0.0675, 0.5893], ["Zn", 0.7703, 0.493, 0.9429], ["O", 0.0332, 0.3701, 0.7855], ["O", 0.9688, 0.1395, 0.1597], ["O", 0.2429, 0.2158, 0.6148], ["Zn", 0.9748, 0.956, 0.0927], ["O", 0.4641, 0.1979, 0.4518], ["O", 0.5577, 0.6864, 0.9899], ["O", 0.2442, 0.1512, 0.1709], ["O", 0.2825, 0.8047, 0.868], ["O", 0.1222, 0.951, 0.9738], ["Sc", 0.7547, 0.5186, 0.252], ["Sc", 0.1824, 0.2798, 0.7825], ["Sc", 0.5951, 0.9761, 0.7205], ["Sc", 0.5483, 0.7319, 0.4847], ["O", 0.2481, 0.4393, 0.7027], ["O", 0.6121, 0.1091, 0.5978], ["O", 0.6874, 0.7087, 0.6349], ["O", 0.2106, 0.0545, 0.426], ["O", 0.4274, 0.3118, 0.2494], ["O", 0.3682, 0.52, 0.1046], ["Sc", 0.105, 0.7661, 0.9211], ["Sc", 0.4508, 0.8346, 0.962], ["O", 0.6629, 0.4605, 0.0925], ["O", 0.4848, 0.9077, 0.5377], ["Sc", 0.5193, 0.3699, 0.4148], ["Zn", 0.8288, 0.7665, 0.7341], ["Sc", 0.3151, 0.9011, 0.4466], ["Sc", 0.0902, 0.5349, 0.7122], ["Zn", 0.3324, 0.7628, 0.7057], ["Zn", 0.9465, 0.5748, 0.4602], ["O", 0.8978, 0.5373, 0.6221], ["O", 0.7669, 0.6884, 0.1771]]}, "run_times": ["r²SCAN and HSE06 on the channel's crystal in our DFT code (4 atoms): 11 s on 16 vCPUs (Intel Xeon).", "melt, quench and vibrations of the glass with PET-MAD, 6 runs (108 atoms): 1,320 to 2,812 s each on 4 vCPUs (AMD EPYC, Intel Xeon).", "r²SCAN relaxation of the glass in our DFT code, 6 runs (108 atoms): 147 to 387 s each on 16 vCPUs (AMD EPYC, Intel Xeon).", "levels of the glass in our DFT code, once with HSE06 and twice with dielectric-dependent PBE0, 6 runs (108 atoms): 472 to 803 s each on 16 vCPUs (Intel Xeon).", "melt and quench of the insulator on the channel with PET-MAD, 10 runs (297 atoms): 1,403 to 1,915 s each on 16 vCPUs (AMD EPYC).", "r²SCAN relaxation of the stack in our DFT code, 10 runs (387 atoms): 379 to 889 s each on 16 vCPUs (Intel Xeon)."]}